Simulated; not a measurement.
{"series": "recombinative desorption, as the face changes (reaction: H* + H* → H₂(g); crystal: Si; cover of the other sites: Cl; site's atoms: Ge and Ge)", "what_changes": "the face", "about": "These values are gathered from the members' own records, and the series may have further members that aren't given here. A pair of members is compared in the methods that have both. The methods disagree on it if two put it in opposite orders, each by more than any stated margin, and it's otherwise too close to tell if one is within that margin. Signs are counted likewise. A percentage is null where the mean size is within the margin. Agreement between methods doesn't show that they're right.", "quantities": [{"quantity": "the barrier from the lowest earlier minimum on the surface to the saddle, in eV", "methods_and_checks": [{"for": ["(001)-2×1 with rebonded SB steps, at two neighbouring rebonded atoms at a step's foot (Ge–H and Ge–H)"], "about": "Plane-wave PAW DFT on slabs in the DFT code, with no zero-point terms. A learned potential proposed the structures, r²SCAN+rVV10 converged them, and any other method is a single point on those. This sort of step missed our check against measurements. Against 6 measured barriers to the desorption of H₂ from Si, Ge and diamond, and of HCl and HBr from Ge, with zero-point terms added and the lowest of our mechanisms for each, r²SCAN+rVV10 was off by 0.33 eV on average (15% of their mean size), and too high in 4. On the same structures the error was 0.34 eV (15%) in HSE06-D3(BJ), 0.43 eV (19%) in rev-vdW-DF2, 0.49 eV (21%) in RPBE. Of 8 differences over 0.3 eV between those cases, r²SCAN+rVV10 had the right sign in 8, and was off by 0.63 eV (39%) on average. Most of the references rest on desorption peaks with an assumed prefactor, and are uncertain by about 15%. The largest misses, on diamond, are each for one mechanism. RPBE has no dispersion term, so can put a state that dispersion binds, as it does a large adsorbed molecule, far too high. The methods' agreement is therefore also counted without it."}, {"for": ["(001)-2×1, at the two atoms of one dimer (Ge–H and Ge–H)"], "about": "Plane-wave PAW DFT on slabs in the DFT code, with no zero-point terms. A learned potential proposed the structures, r²SCAN+rVV10 converged them, and any other method is a single point on those. This sort of step missed our check against measurements. Against 6 measured barriers to the desorption of H₂ from Si, Ge and diamond, and of HCl and HBr from Ge, with zero-point terms added and the lowest of our mechanisms for each, r²SCAN+rVV10 was off by 0.33 eV on average (15% of their mean size), and too high in 4. On the same structures the error was 0.34 eV (15%) in HSE06-D3(BJ), 0.43 eV (19%) in rev-vdW-DF2, 0.49 eV (21%) in RPBE. Of 8 differences over 0.3 eV between those cases, r²SCAN+rVV10 had the right sign in 8, and was off by 0.63 eV (39%) on average. Most of the references rest on desorption peaks with an assumed prefactor, and are uncertain by about 15%. The largest misses, on diamond, are each for one mechanism. RPBE has no dispersion term, so can put a state that dispersion binds, as it does a large adsorbed molecule, far too high. The methods' agreement is therefore also counted without it. A value “on a cluster” is a hybrid's on the slab, corrected to the named method on a cluster that is cut from it, and so isn't independent of that hybrid's."}], "members": [{"member": "(001)-2×1 with rebonded SB steps, at two neighbouring rebonded atoms at a step's foot (Ge–H and Ge–H)", "note": "Its own record lists a doubt.", "r²SCAN+rVV10": 1.67, "HSE06-D3(BJ)": 1.68, "rev-vdW-DF2": 1.32, "RPBE": 1.37}, {"member": "(001)-2×1, at the two atoms of one dimer (Ge–H and Ge–H)", "r²SCAN+rVV10": 2.27, "CCSD(T) on a cluster": 2.53, "HSE06-D3(BJ)": 2.29, "rev-vdW-DF2": 2.03, "RPBE": 2.08, "ωB97M-V": 2.59}], "agreement": {"margin": 0.03, "all methods but RPBE and CCSD(T) on a cluster": {"on_each_member's_sign": {"agree": 2, "disagree": 0}, "on_each_pair's_order": {"agree": 1, "disagree": 0}}, "all methods": {"on_each_member's_sign": {"agree": 2, "disagree": 0}, "on_each_pair's_order": {"agree": 1, "disagree": 0}}, "HSE06-D3(BJ) against r²SCAN+rVV10": {"on_each_member's_sign": {"agree": 2, "disagree": 0}, "on_each_pair's_order": {"agree": 1, "disagree": 0}, "mean_difference": 0.015, "mean_absolute_difference_as_percent_of_the_mean_size": 0.8, "mean_absolute_difference_in_changes_between_members_as_percent_of_their_mean_size": 1.7}, "rev-vdW-DF2 against r²SCAN+rVV10": {"on_each_member's_sign": {"agree": 2, "disagree": 0}, "on_each_pair's_order": {"agree": 1, "disagree": 0}, "mean_difference": -0.295, "mean_absolute_difference_as_percent_of_the_mean_size": 15.0, "mean_absolute_difference_in_changes_between_members_as_percent_of_their_mean_size": 18.3}, "RPBE against r²SCAN+rVV10": {"on_each_member's_sign": {"agree": 2, "disagree": 0}, "on_each_pair's_order": {"agree": 1, "disagree": 0}, "mean_difference": -0.245, "mean_absolute_difference_as_percent_of_the_mean_size": 12.4, "mean_absolute_difference_in_changes_between_members_as_percent_of_their_mean_size": 18.3}}}, {"quantity": "the largest rise on the whole way from the reactants to the products, any desorption included, in eV", "methods_and_checks": [{"for": ["(001)-2×1 with rebonded SB steps, at two neighbouring rebonded atoms at a step's foot (Ge–H and Ge–H)"], "about": "Plane-wave PAW DFT on slabs in the DFT code, with no zero-point terms. A learned potential proposed the structures, r²SCAN+rVV10 converged them, and any other method is a single point on those. This sort of step missed our check against measurements. Against 6 measured barriers to the desorption of H₂ from Si, Ge and diamond, and of HCl and HBr from Ge, with zero-point terms added and the lowest of our mechanisms for each, r²SCAN+rVV10 was off by 0.33 eV on average (15% of their mean size), and too high in 4. On the same structures the error was 0.34 eV (15%) in HSE06-D3(BJ), 0.43 eV (19%) in rev-vdW-DF2, 0.49 eV (21%) in RPBE. Of 8 differences over 0.3 eV between those cases, r²SCAN+rVV10 had the right sign in 8, and was off by 0.63 eV (39%) on average. Most of the references rest on desorption peaks with an assumed prefactor, and are uncertain by about 15%. The largest misses, on diamond, are each for one mechanism. RPBE has no dispersion term, so can put a state that dispersion binds, as it does a large adsorbed molecule, far too high. The methods' agreement is therefore also counted without it."}, {"for": ["(001)-2×1, at the two atoms of one dimer (Ge–H and Ge–H)"], "about": "Plane-wave PAW DFT on slabs in the DFT code, with no zero-point terms. A learned potential proposed the structures, r²SCAN+rVV10 converged them, and any other method is a single point on those. This sort of step missed our check against measurements. Against 6 measured barriers to the desorption of H₂ from Si, Ge and diamond, and of HCl and HBr from Ge, with zero-point terms added and the lowest of our mechanisms for each, r²SCAN+rVV10 was off by 0.33 eV on average (15% of their mean size), and too high in 4. On the same structures the error was 0.34 eV (15%) in HSE06-D3(BJ), 0.43 eV (19%) in rev-vdW-DF2, 0.49 eV (21%) in RPBE. Of 8 differences over 0.3 eV between those cases, r²SCAN+rVV10 had the right sign in 8, and was off by 0.63 eV (39%) on average. Most of the references rest on desorption peaks with an assumed prefactor, and are uncertain by about 15%. The largest misses, on diamond, are each for one mechanism. RPBE has no dispersion term, so can put a state that dispersion binds, as it does a large adsorbed molecule, far too high. The methods' agreement is therefore also counted without it. A value “on a cluster” is a hybrid's on the slab, corrected to the named method on a cluster that is cut from it, and so isn't independent of that hybrid's."}], "members": [{"member": "(001)-2×1 with rebonded SB steps, at two neighbouring rebonded atoms at a step's foot (Ge–H and Ge–H)", "note": "Its own record lists a doubt.", "r²SCAN+rVV10": 1.7, "HSE06-D3(BJ)": 1.74, "rev-vdW-DF2": 1.51, "RPBE": 1.38}, {"member": "(001)-2×1, at the two atoms of one dimer (Ge–H and Ge–H)", "r²SCAN+rVV10": 2.27, "CCSD(T) on a cluster": 2.53, "HSE06-D3(BJ)": 2.29, "rev-vdW-DF2": 2.03, "RPBE": 2.08, "ωB97M-V": 2.59}], "agreement": {"margin": 0.03, "all methods but RPBE and CCSD(T) on a cluster": {"on_each_member's_sign": {"agree": 2, "disagree": 0}, "on_each_pair's_order": {"agree": 1, "disagree": 0}}, "all methods": {"on_each_member's_sign": {"agree": 2, "disagree": 0}, "on_each_pair's_order": {"agree": 1, "disagree": 0}}, "HSE06-D3(BJ) against r²SCAN+rVV10": {"on_each_member's_sign": {"agree": 2, "disagree": 0}, "on_each_pair's_order": {"agree": 1, "disagree": 0}, "mean_difference": 0.03, "mean_absolute_difference_as_percent_of_the_mean_size": 1.5, "mean_absolute_difference_in_changes_between_members_as_percent_of_their_mean_size": 3.5}, "rev-vdW-DF2 against r²SCAN+rVV10": {"on_each_member's_sign": {"agree": 2, "disagree": 0}, "on_each_pair's_order": {"agree": 1, "disagree": 0}, "mean_difference": -0.215, "mean_absolute_difference_as_percent_of_the_mean_size": 10.8, "mean_absolute_difference_in_changes_between_members_as_percent_of_their_mean_size": 8.8}, "RPBE against r²SCAN+rVV10": {"on_each_member's_sign": {"agree": 2, "disagree": 0}, "on_each_pair's_order": {"agree": 1, "disagree": 0}, "mean_difference": -0.255, "mean_absolute_difference_as_percent_of_the_mean_size": 12.8, "mean_absolute_difference_in_changes_between_members_as_percent_of_their_mean_size": 22.8}}}, {"quantity": "the reaction energy, in eV", "methods_and_checks": [{"for": ["(001)-2×1 with rebonded SB steps, at two neighbouring rebonded atoms at a step's foot (Ge–H and Ge–H)"], "about": "Plane-wave PAW DFT on slabs in the DFT code, with no zero-point terms. A learned potential proposed the structures, r²SCAN+rVV10 converged them, and any other method is a single point on those. This sort of step missed our check against measurements. Against 6 measured barriers to the desorption of H₂ from Si, Ge and diamond, and of HCl and HBr from Ge, with zero-point terms added and the lowest of our mechanisms for each, r²SCAN+rVV10 was off by 0.33 eV on average (15% of their mean size), and too high in 4. On the same structures the error was 0.34 eV (15%) in HSE06-D3(BJ), 0.43 eV (19%) in rev-vdW-DF2, 0.49 eV (21%) in RPBE. Of 8 differences over 0.3 eV between those cases, r²SCAN+rVV10 had the right sign in 8, and was off by 0.63 eV (39%) on average. Most of the references rest on desorption peaks with an assumed prefactor, and are uncertain by about 15%. The largest misses, on diamond, are each for one mechanism. RPBE has no dispersion term, so can put a state that dispersion binds, as it does a large adsorbed molecule, far too high. The methods' agreement is therefore also counted without it."}, {"for": ["(001)-2×1, at the two atoms of one dimer (Ge–H and Ge–H)"], "about": "Plane-wave PAW DFT on slabs in the DFT code, with no zero-point terms. A learned potential proposed the structures, r²SCAN+rVV10 converged them, and any other method is a single point on those. This sort of step missed our check against measurements. Against 6 measured barriers to the desorption of H₂ from Si, Ge and diamond, and of HCl and HBr from Ge, with zero-point terms added and the lowest of our mechanisms for each, r²SCAN+rVV10 was off by 0.33 eV on average (15% of their mean size), and too high in 4. On the same structures the error was 0.34 eV (15%) in HSE06-D3(BJ), 0.43 eV (19%) in rev-vdW-DF2, 0.49 eV (21%) in RPBE. Of 8 differences over 0.3 eV between those cases, r²SCAN+rVV10 had the right sign in 8, and was off by 0.63 eV (39%) on average. Most of the references rest on desorption peaks with an assumed prefactor, and are uncertain by about 15%. The largest misses, on diamond, are each for one mechanism. RPBE has no dispersion term, so can put a state that dispersion binds, as it does a large adsorbed molecule, far too high. The methods' agreement is therefore also counted without it. A value “on a cluster” is a hybrid's on the slab, corrected to the named method on a cluster that is cut from it, and so isn't independent of that hybrid's."}], "members": [{"member": "(001)-2×1 with rebonded SB steps, at two neighbouring rebonded atoms at a step's foot (Ge–H and Ge–H)", "note": "Its own record lists a doubt.", "r²SCAN+rVV10": 1.7, "HSE06-D3(BJ)": 1.74, "rev-vdW-DF2": 1.51, "RPBE": 1.36}, {"member": "(001)-2×1, at the two atoms of one dimer (Ge–H and Ge–H)", "r²SCAN+rVV10": 1.56, "CCSD(T) on a cluster": 1.63, "HSE06-D3(BJ)": 1.55, "rev-vdW-DF2": 1.18, "RPBE": 1.02, "ωB97M-V": 1.7}], "agreement": {"margin": 0.03, "all methods but RPBE and CCSD(T) on a cluster": {"on_each_member's_sign": {"agree": 2, "disagree": 0}, "on_each_pair's_order": {"agree": 1, "disagree": 0}}, "all methods": {"on_each_member's_sign": {"agree": 2, "disagree": 0}, "on_each_pair's_order": {"agree": 1, "disagree": 0}}, "HSE06-D3(BJ) against r²SCAN+rVV10": {"on_each_member's_sign": {"agree": 2, "disagree": 0}, "on_each_pair's_order": {"agree": 1, "disagree": 0}, "mean_difference": 0.015, "mean_absolute_difference_as_percent_of_the_mean_size": 1.5, "mean_absolute_difference_in_changes_between_members_as_percent_of_their_mean_size": 35.7}, "rev-vdW-DF2 against r²SCAN+rVV10": {"on_each_member's_sign": {"agree": 2, "disagree": 0}, "on_each_pair's_order": {"agree": 1, "disagree": 0}, "mean_difference": -0.285, "mean_absolute_difference_as_percent_of_the_mean_size": 17.5, "mean_absolute_difference_in_changes_between_members_as_percent_of_their_mean_size": 135.7}, "RPBE against r²SCAN+rVV10": {"on_each_member's_sign": {"agree": 2, "disagree": 0}, "on_each_pair's_order": {"agree": 1, "disagree": 0}, "mean_difference": -0.44, "mean_absolute_difference_as_percent_of_the_mean_size": 27.0, "mean_absolute_difference_in_changes_between_members_as_percent_of_their_mean_size": 142.9}}}]}